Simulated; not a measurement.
{"formula": "K3ErV2O8", "space_group": "P-3m1", "property": "refractive index and optical absorption", "method": {"name": "r²SCAN by independent particles, moved to HSE06's gap, without excitons, local fields, phonons or spin–orbit coupling", "program": "our DFT code"}, "notes": ["The 4f electrons of Er are held in the core, so every transition from or to them is missing, and the real crystal can absorb light below these onsets.", "The onsets share the error of HSE06's gap. In our tests on 35 oxides of early transition metals to which it gave over 4 eV, HSE06's gap was always wider than the measured one, mostly an edge of absorption, by 1.0 eV on average.", "Coordinates of k are in the reciprocal axes of the conventional cell.", "The remaining notes are on the crystal's structure and ground state.", "Er is calculated as trivalent, with its 4f electrons held in the core, so their moment and levels are left out. Its PAW file is pslibrary's, regenerated with an added f projector that was set by agreement with VASP.", "The gap in r²SCAN is usually too narrow, but the 4f levels that are left out, above all Pr's and Tb's, can really lie inside a wide gap, and make the real one narrower still."], "structure": {"cell": {"a": 5.888, "c": 7.501}, "sites": [["K", "1a", 0, 0, 0], ["K", "2d", "1/3", "2/3", 0.3181], ["Er", "1b", 0, 0, 0.5], ["V", "2d", "1/3", "2/3", 0.759], ["O", "2d", "1/3", "2/3", 0.9782], ["O", "6i", 0.1743, 0.8257, 0.6769]], "relaxed_in": "r²SCAN", "starting_structure": "a calculated one from the Open Quantum Materials Database"}, "values": {"refractive_index_at_long_wavelengths": 1.83, "electronic_permittivity": 3.33, "refractive_index_at_589_nm": 1.86, "refractive_index_at_589_nm_by_polarisation": {"across c": 1.84, "along c": 1.92}, "birefringence_at_long_wavelengths": 0.072, "birefringence_at_589_nm": 0.076, "abbe_number": 29, "onset_of_direct_absorption_at_1_per_μm_eV": 5.1, "onset_above_band_gap_eV": 0.12, "onset_of_direct_absorption_at_10_per_μm_eV": 5.39, "direct_absorption_at_589_nm_per_μm": 0, "efficiency_of_an_ideal_solar_cell_0.5_μm_thick_by_direct_absorption_percent": 0.0}, "ground_state": {"method": "r²SCAN", "program": "our DFT code", "energy_above_hull_meV_per_atom": 0, "magnetic_order_without_4f_moments": "none"}, "notes_on_the_results": {"notes": ["Every transition is moved up by 1.19 eV, which makes the least direct gap 5.10 eV, as in HSE06. The band gap in HSE06 is 4.98 eV, and without phonons nothing is absorbed between the two.", "The transition across r²SCAN's least direct gap, at a point near k = (0.06, 0, 0.11), is weak: its Kane energy 2|p|²/m is 0.33 eV, as a mean over polarisations (0.16 across c and 0.67 along c). That is summed over the 2 transitions within about 0.03 eV of the lowest. The first transition at that point whose mean Kane energy is 1 eV or more lies 0.33 eV higher.", "Up to 12 eV, the mean ε₂, smoothed, has 5 peaks, of which the lowest in energy and the most prominent are 4.2 at 5.7 eV, 5.0 at 7.1 eV, 4.4 at 8.4 eV and 4.5 at 9.5 eV."], "on_the_method": {"known_error": "We have no test with 4f electrons held in the core, and in our tests on 54 other crystals with direct gaps over 1.2 eV, it missed the refractive index measured below the gap by 3% on average."}}, "run_times": {"this_property": ["Our DFT code, HSE06 single point with band energies (14 atoms, 36 k-points, bands at 4 k-points): 54 s on 16 vCPUs (AMD EPYC).", "Our DFT code, r²SCAN single point with independent-particle optics, 2 runs (14 atoms, 100 k-points): 15 s (1 k-point for the optics, 42 empty bands) and 6.8 min (62 empty bands) on 4 vCPUs (AMD EPYC).", "Together these used 43 vCPU-minutes."]}}